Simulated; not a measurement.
{"formula": "AgGaSe2", "space_group": "I-42d", "property": "each d shell's own U and V, and the gap and moments with them", "method": {"name": "linear response for U and V in r²SCAN, starting from the crystal as relaxed in r²SCAN", "program": "dft", "settings": {"element": "Ag"}, "run_in": "r²SCAN+U+V", "as_run": ["Linear response in the DFT code, in r²SCAN, gives this crystal no U. Ag has a full d shell, with every orbital at least 98% filled, and a full shell barely responds to a shift of its levels, so that a U from it would mean nothing."], "in_general": "U, the repulsion within a d shell, and V, that with the ligands' p shells, come from their occupations' response to shifted levels, self-consistently in r²SCAN, on the ground state's structure and magnetic order. A U belongs to its functional and orbitals, here the 2+ ions'. Gaps missed measured ones by 0.4 eV on average in chlorides, bromides and chalcogenides, and 1 in oxides. MnF₂'s is over 3 eV too narrow. The DFT code calculates the states, their responses and each U and V. Our own scripts take means, gaps and orbitals' shares from its outputs, and the middle of any V that it gives only as a range."}, "values": {"mean_U_by_linear_response_in_r²SCAN_in_eV": null, "mean_V_to_the_ligands_by_linear_response_in_r²SCAN_in_eV": null, "band_gap_by_r²SCAN+U+V_in_eV": null, "band_gap_by_r²SCAN+U_with_its_own_U_and_no_V_in_eV": null, "largest_moment_of_an_atom_by_r²SCAN+U+V_in_μB": null}, "structure": {"cell": {"a": 6.016, "c": 10.995}, "sites": [["Ag", "4a", 0, 0, 0], ["Ga", "4b", 0, 0, 0.5], ["Se", "8d", 0.2823, 0.25, 0.125]], "relaxed_in": "r²SCAN", "starting_structure": "a measured one from the Crystallography Open Database"}, "notes_on_the_results": {"notes": ["Linear response in the DFT code, in r²SCAN, gives this crystal no U. Ag has a full d shell, with every orbital at least 98% filled, and a full shell barely responds to a shift of its levels, so that a U from it would mean nothing."]}, "run_times": {"this_calculation": ["r²SCAN+U+V ground state (8 atoms, 2×2×2 k-mesh): 2 s on 16 vCPUs (Intel Xeon)."]}}